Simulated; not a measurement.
{"formula": "Cs6ZnS4", "space_group": "P6_3mc", "property": "electric field gradients and quadrupole couplings", "method": {"name": "r²SCAN+rVV10", "program": "dft", "known_error": "In our tests on 74 crystals, 83 quadrupole couplings of various elements lay typically 10% from the measured ones, and within 25% four times in five, though small ones can be far off."}, "notes": ["The gradients are for atoms at rest. Vzz is the tensor's principal value of largest size. A coupling is the size of eQVzz/h, for the isotope's tabulated quadrupole moment Q (Stone, IAEA, INDC(NDS)-0833, 2021). A site's number counts its element's sites in the structure's order.", "The remaining notes are on the crystal's structure and ground state.", "The gap in r²SCAN+rVV10 is typically 20 to 30% too narrow, by our tests."], "values": {"sites": {"Cs1": {"Vzz_1e21_V_per_m2": 10.3, "asymmetry": 0.46, "isotope": "133Cs", "quadrupole_coupling_size_MHz": 0.855, "highest_NQR_line_MHz": 0.179}, "Cs2": {"Vzz_1e21_V_per_m2": -12.3, "asymmetry": 0.13, "isotope": "133Cs", "quadrupole_coupling_size_MHz": 1.02, "highest_NQR_line_MHz": 0.218}, "Zn": {"Vzz_1e21_V_per_m2": 0.195, "asymmetry": 0.0, "Vzz_axis": "along c (towards a neighbouring S)", "isotope": "67Zn", "quadrupole_coupling_size_MHz": 0.575, "highest_NQR_line_MHz": 0.173}, "S1": {"Vzz_1e21_V_per_m2": 5.07, "asymmetry": 0.0, "isotope": "33S", "quadrupole_coupling_size_MHz": 8.51, "highest_NQR_line_MHz": 4.25}, "S2": {"Vzz_1e21_V_per_m2": 6.53, "asymmetry": 0.17, "isotope": "33S", "quadrupole_coupling_size_MHz": 11.0, "highest_NQR_line_MHz": 5.5}}}, "structure": {"cell": {"a": 10.455, "c": 8.342}, "sites": [["Cs", "6c", 0.1446, 0.8554, 0], ["Cs", "6c", 0.4682, 0.5318, 0.3158], ["Zn", "2b", "1/3", "2/3", 0.708], ["S", "2b", "1/3", "2/3", -0.0015], ["S", "6c", 0.2055, 0.7945, 0.6184]], "relaxed_in": "r²SCAN+rVV10", "starting_structure": "a guess, made by putting other elements into another crystal's structure, and relaxing or resizing it with learned potentials"}, "ground_state": {"method": "r²SCAN+rVV10", "program": "dft", "energy_above_hull_meV_per_atom": 3, "magnetic_order": "none"}, "run_times": {"this_property": ["r²SCAN+rVV10 single point with electric field gradients (22 atoms, 80 k-points): 21 s on 16 vCPUs (Intel Xeon)."]}}